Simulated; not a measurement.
{"conductor": "NiAl (CsCl type)", "grain_boundary": "asymmetric 52.2° boundary (3 -4 0)/(2 -11 10) (Σ75)", "guest": "Ni in place of Al", "series": ["Ni in place of Al at the asymmetric 52.2° boundary (3 -4 0)/(2 -11 10) (Σ75) of NiAl (CsCl type)", "6.5 guests per nm² at the asymmetric 52.2° boundary (3 -4 0)/(2 -11 10) (Σ75) of NiAl (CsCl type)"], "method_of_the_energies": "Plane-wave PAW DFT in our DFT code, at 0 K, without vibrations or spin–orbit coupling. The periodic cell has 310 atoms, and two boundaries about 15 Å apart, which an inversion makes alike. r²SCAN relaxed its atoms (to 0.015 eV/Å, on a coarser mesh, and without the program's test for saddles) and its third vector. The energies are single points on a mesh of 18 k-points in the whole zone, in a single layer along the normal, with a Gaussian smearing of 0.15 eV extrapolated to none, and with the search for lower electronic states on. Those in PBEsol and RPBE are on r²SCAN's structures, scaled evenly to each method's own bulk volume. The plane waves fade out smoothly around 480 eV in r²SCAN, 450 eV in PBEsol and 450 eV in RPBE. The segregation energy is the mean cost of moving a guest to the boundary from the perfect crystal, so a negative one favours the boundary. In the perfect crystal the guest is the same antisite, which needn't be the way in which the crystal takes up that excess. That cell is fixed, and has 144 sites and 84 k-points. Any of the host's formula units that are gained or lost count at the bulk's energy. The clean boundary has the same cutoffs and k-points.", "method_of_the_resistance": "Landauer transmission at zero bias between two semi-infinite perfect crystals, from plane-wave PAW DFT in our DFT code, in r²SCAN, PBEsol and LAK (the meta-GGA of Lebeda, Aschebrock and Kümmel), all on one structure. The junction's potential comes from a slab of 470 atoms, with about 15 Å or more of each crystal, k-points that span 38 Å or more, a Gaussian smearing of 0.1 eV and no search for lower electronic states. Each crystal's potential comes from a bulk run of its own. The plane waves fade out smoothly around 480 eV in r²SCAN, 360 eV in PBEsol and 570 eV in LAK. The conductance per area, G, is averaged over the electrons' energies at 300 K, with the atoms at rest, and is summed over 50 inequivalent k-points in r²SCAN, on a fixed mesh of 12×8. With G₁ and G₂ the perfect crystals' ballistic conductances, the specific resistance is 1/G − (1/G₁ + 1/G₂)/2, a formula that takes the arriving electrons' directions to be randomised. 1 fΩ m² is 10⁻¹⁵ Ω m². The junction is one boundary of the periodic cell, cut midway to the next on each side, and not relaxed again. The program's second, refined self-consistent run was left out.", "structure_found_by": "The clean boundary is the lowest that r²SCAN relaxed after a search on learned potentials. Each of its repeats was given 8 guests. 4 independent searches, and one more from their best, made 14,169 trials on the learned NEP89 and PET-MAD-XS, many with annealing, that varied the guests' places and the host's atoms. The learned PET-MAD ranked the best, and another learned potential annealed the lowest again. r²SCAN relaxed 22 candidates, and this is the lowest that ended soundly, as the relaxation's mesh ranked them. No larger repeat was tried, and the search kept the boundary to a layer about 10 Å thick. The host could rebuild, so the added resistance includes any change of the host's own form, and the segregation energy any gain that the clean boundary's search had missed. A guest here is one more Ni atom and one Al atom fewer, on no fixed site.", "tests": "For three lone O and C atoms at such boundaries in Ru and Cu, finer meshes at the boundary changed the segregation energy by at most 0.025 eV (2.5%). A finer sum over k-points, with 15 Å of each crystal in place of 11, changed the added resistance by at most 3% of itself. Thicker grains weren't tested with a guest. Without one, grains about 1.7 times as thick changed the resistance by 7% in MoSi2, by 4% in Cu and by under 2% in seven other conductors. On 15 ordered grain boundaries in 11 conductors, 25 Å of each crystal in the slab changed the resistance by at most 0.5%. As a second code, SIESTA with TBtrans repeated 21 of our smaller general boundaries and faults in PBEsol, on the same structures and by the same formula. Of those, 9 had guests, and all were drawn at random. Our DFT code's whole resistance differed from SIESTA's by a median 0.9%, and by at most 19%.", "lab_check": "We found no usable measurement of what a known amount of an impurity adds to a boundary's resistance. On elemental metals' clean boundaries this method missed its lab check, as in earlier studies, since real polycrystals resisted up to several times as much. These energies haven't been compared with measurements.", "geometry": {"chosen": "At random, from the boundaries with unlike planes on the two sides that fit a small periodic cell, are turned by over 15° and lie over 10° from a symmetric one, leaving out those near Σ3 to Σ11. It stands for a general boundary, but isn't a draw from a real film's.", "lower grain": {"plane": "(3 -4 0)", "along_x": "[0 0 -1]"}, "upper grain": {"plane": "(2 -11 10)", "along_x": "[-1 -2 -2]"}, "disorientation_deg": 52.2, "that_smallest_equivalent_rotation's_axis_from_the_boundary's_normal_deg": 90, "sigma": 75, "largest_strain_of_either_grain_in_the_plane_percent": 0.0, "r²SCAN_lattice_constants_A": [2.864, 2.864, 2.864]}, "doubts": ["The added resistance includes any change of the host's own form, which wasn't told apart from the guests' effect.", "Some of these results are doubtful; see the notes after them."], "guests_per_nm2": 6.5, "Ni_atoms_beyond_the_formula's_per_nm2": 13.0, "segregation_energy_eV": {"r²SCAN": -0.49, "PBEsol": -0.47, "RPBE": -0.42}, "resistance": {"r²SCAN": {"specific_resistance_fOhm_m2": 0.878, "conductance_per_fOhm_m2": 0.541, "perfect_crystal's_ballistic_conductance_per_fOhm_m2": {"lower grain": 1.03, "upper grain": 1.04}, "percent_of_channels_reflected": {"lower grain": 47.3, "upper grain": 47.7}, "percent_that_must_reflect_for_want_of_a_channel_at_the_same_wavevector_of_this_cell": {"lower grain": 4.0, "upper grain": 4.0}, "change_in_the_resistance_on_every_other_k_point_percent": 0.8}, "PBEsol": {"specific_resistance_fOhm_m2": 0.841, "conductance_per_fOhm_m2": 0.553, "perfect_crystal's_ballistic_conductance_per_fOhm_m2": {"lower grain": 1.03, "upper grain": 1.04}, "percent_of_channels_reflected": {"lower grain": 46.3, "upper grain": 46.7}, "percent_that_must_reflect_for_want_of_a_channel_at_the_same_wavevector_of_this_cell": {"lower grain": 3.0, "upper grain": 4.0}, "change_in_the_resistance_on_every_other_k_point_percent": 0.9}, "LAK": {"specific_resistance_fOhm_m2": 0.943, "conductance_per_fOhm_m2": 0.5224, "perfect_crystal's_ballistic_conductance_per_fOhm_m2": {"lower grain": 1.02, "upper grain": 1.04}, "percent_of_channels_reflected": {"lower grain": 49.0, "upper grain": 49.5}, "percent_that_must_reflect_for_want_of_a_channel_at_the_same_wavevector_of_this_cell": {"lower grain": 4.0, "upper grain": 5.0}, "change_in_the_resistance_on_every_other_k_point_percent": 0.7}}, "its_range_across_methods_as_percent_of_their_mean": 11.5, "resistivity_that_one_such_boundary_across_a_line_every_10_nm_would_add_uOhm_cm": {"r²SCAN": 8.78, "PBEsol": 8.41, "LAK": 9.43}, "the_clean_boundary": {"r²SCAN_energy_J_m2": 1.31, "specific_resistance_fOhm_m2": {"r²SCAN": 0.72, "PBEsol": 0.686, "LAK": 0.775}}, "added_resistance": {"fOhm_m2": {"r²SCAN": 0.158, "PBEsol": 0.155, "LAK": 0.168}, "as_percent_of_the_clean": {"r²SCAN": 22.0, "PBEsol": 22.7, "LAK": 21.7}, "agreement": "Every method has the resistance rise.", "fOhm_m2_on_every_other_k_point": {"r²SCAN": 0.162, "PBEsol": 0.161, "LAK": 0.169}}, "the_boundary": {"about": "In r²SCAN, against the perfect crystal with as many atoms, so that the excess volume and the changes in pairs include the change of composition. An atom is disturbed if its dozen or so nearest neighbours lie, as a root mean square, over 0.25 Å from their places on either side, where one of the wrong element counts as missing. A guest's neighbours reach to 1.25 times its shortest bond to another element, allowing for the atoms' sizes.", "the_guest_in_the_bulk": {"sort": "in an atom's place", "neighbours_A": [["Ni", 2.5], ["Ni", 2.5], ["Ni", 2.5], ["Ni", 2.5], ["Ni", 2.5], ["Ni", 2.5], ["Ni", 2.5], ["Ni", 2.5], ["Al", 2.8], ["Al", 2.8], ["Al", 2.8], ["Al", 2.8], ["Al", 2.8], ["Al", 2.8]], "Voronoi_volume_A3": 11.7}, "with_the_guests": {"repeat's_area_A2": 123.0, "excess_volume_A3_per_A2": 0.01, "disturbed_atoms_per_nm2": 63.4, "thickness_of_their_layer_A": 8.8, "change_in_pairs_within_2.67_A_per_nm2": {"Al–Al": 0.0, "Al–Ni": -51.2, "Ni–Ni": 63.4}, "shortest_distances_A": {"Al–Al": {"here": 2.67, "in_the_bulk": 2.86}, "Al–Ni": {"here": 2.25, "in_the_bulk": 2.48}, "Ni–Ni": {"here": 2.28, "in_the_bulk": 2.86}}, "roomiest_hole's_distance_to_its_atoms_A": {"here": 1.89, "in_the_bulk": 1.6}}, "clean": {"repeat's_area_A2": 123.0, "excess_volume_A3_per_A2": 0.28, "disturbed_atoms_per_nm2": 44.7, "thickness_of_their_layer_A": 6.8, "change_in_pairs_within_2.67_A_per_nm2": {"Al–Al": 7.3, "Al–Ni": -33.3, "Ni–Ni": 17.1}, "shortest_distances_A": {"Al–Al": {"here": 2.61, "in_the_bulk": 2.86}, "Al–Ni": {"here": 2.27, "in_the_bulk": 2.48}, "Ni–Ni": {"here": 2.38, "in_the_bulk": 2.86}}, "roomiest_hole's_distance_to_its_atoms_A": {"here": 2.07, "in_the_bulk": 1.6}}}, "structure": {"repeat_in_the_plane_A": [[8.5913, 0.0, 0.0], [-2.8638, 14.3188, 0.0]], "lower_crystal": {"fills_the_heights_below_A": -0.143, "vectors_A": [[-2.8638, 0.0, 0.0], [0.0, -14.3188, 0.0], [0.0, -4.0093, 0.5728]], "atoms_A": [["Ni", 1.432, 12.314, 0.286], ["Al", 0.0, 14.319, 0.0]]}, "atoms_between_A": [["Al", 2.86, -0.004, -0.008], ["Al", 0.0, 0.0, 0.0], ["Al", 5.731, 0.004, 0.008], ["Ni", -1.433, 12.29, 0.092], ["Ni", 1.449, 12.298, 0.096], ["Ni", 4.303, 12.302, 0.112], ["Al", 5.715, 10.286, 0.402], ["Al", 0.01, 10.297, 0.409], ["Al", 2.894, 10.293, 0.426], ["Ni", 1.43, 8.307, 0.812], ["Ni", 4.307, 8.275, 0.838], ["Ni", -1.44, 8.272, 0.839], ["Al", 5.721, 6.293, 1.164], ["Al", 0.005, 6.298, 1.186], ["Al", 2.834, 6.313, 1.187], ["Ni", 4.247, 4.318, 1.55], ["Ni", 7.171, 4.288, 1.587], ["Ni", 1.423, 4.313, 1.631], ["Al", 5.713, 2.312, 1.905], ["Al", 2.871, 2.319, 1.905], ["Al", 0.01, 2.316, 1.915], ["Ni", 1.452, 0.302, 2.034], ["Ni", 4.307, 0.292, 2.036], ["Ni", 7.165, 0.325, 2.064], ["Al", 0.012, 12.59, 2.122], ["Al", 5.755, 12.601, 2.138], ["Al", 2.884, 12.585, 2.144], ["Ni", -1.442, 10.555, 2.322], ["Ni", 1.452, 10.575, 2.377], ["Ni", 4.327, 10.564, 2.411], ["Al", 2.824, 8.61, 2.817], ["Al", -0.035, 8.569, 2.841], ["Al", 5.774, 8.547, 2.879], ["Ni", 7.159, 6.531, 3.126], ["Ni", 4.255, 6.651, 3.138], ["Ni", 1.385, 6.616, 3.215], ["Al", 5.615, 4.651, 3.472], ["Al", 2.843, 4.619, 3.604], ["Al", 0.039, 4.566, 3.647], ["Ni", 7.113, 2.57, 3.966], ["Ni", 1.481, 2.615, 3.986], ["Ni", 4.348, 2.613, 4.018], ["Al", 2.92, 0.607, 4.065], ["Al", 0.017, 0.616, 4.083], ["Ni", 4.366, 12.884, 4.092], ["Ni", 1.43, 12.844, 4.106], ["Al", 5.742, 0.51, 4.125], ["Ni", -1.367, 12.944, 4.142], ["Al", -0.006, 10.846, 4.244], ["Al", 5.814, 10.903, 4.334], ["Al", 2.956, 10.882, 4.409], ["Ni", 4.327, 8.949, 4.712], ["Ni", 1.31, 8.845, 4.861], ["Ni", -1.481, 8.953, 5.01], ["Al", 2.899, 7.024, 5.133], ["Ni", 5.696, 6.902, 5.159], ["Al", -0.236, 6.834, 5.171], ["Ni", 6.913, 4.712, 5.311], ["Ni", 4.27, 4.802, 5.527], ["Ni", 1.699, 4.952, 5.773], ["Al", 0.029, 2.951, 6.029], ["Ni", 1.456, 0.892, 6.036], ["Ni", 1.416, 11.044, 6.067], ["Ni", 4.372, 0.841, 6.082], ["Ni", 2.925, 12.965, 6.092], ["Al", 5.731, 13.072, 6.104], ["Ni", 7.172, 0.765, 6.122], ["Al", 2.937, 2.833, 6.124], ["Ni", -1.218, 11.237, 6.156], ["Al", 0.126, 13.175, 6.192], ["Ni", 4.542, 10.919, 6.314], ["Al", 5.748, 2.871, 6.377], ["Ni", 2.73, 9.06, 6.92], ["Al", 4.982, 8.38, 6.996], ["Ni", 1.134, 7.258, 7.024], ["Ni", -0.294, 5.288, 7.087], ["Al", 5.797, 5.679, 7.208], ["Ni", -1.332, 7.615, 7.24], ["Ni", 3.417, 6.433, 7.261], ["Al", 0.124, 9.516, 7.363], ["Ni", 6.244, 10.21, 7.849], ["Al", 2.961, 11.197, 7.965], ["Ni", 4.409, 13.187, 8.071], ["Ni", -1.653, 12.584, 8.091], ["Al", 2.134, 13.977, 8.108], ["Ni", 0.657, 11.854, 8.131], ["Al", 0.217, 0.748, 8.141], ["Ni", 2.675, 0.284, 8.152], ["Ni", 1.614, 2.78, 8.223], ["Ni", 4.126, 2.19, 8.285], ["Ni", 6.509, 1.584, 8.429], ["Al", 3.355, 4.509, 8.568], ["Al", -0.598, 3.601, 8.695], ["Ni", 1.214, 5.559, 8.854], ["Ni", 5.675, 4.016, 8.881], ["Al", 2.48, 7.674, 9.087], ["Ni", 7.257, 6.021, 9.144], ["Ni", 4.833, 6.692, 9.21], ["Ni", 4.14, 9.401, 9.225], ["Ni", 0.115, 8.008, 9.3], ["Al", 6.39, 8.535, 9.404], ["Ni", 1.544, 10.016, 9.529], ["Al", 5.246, 11.55, 9.659], ["Ni", -0.867, 10.726, 9.718], ["Ni", 2.59, 12.327, 9.968], ["Al", 0.196, 12.975, 10.036], ["Ni", -2.146, 13.667, 10.152], ["Al", 4.098, 14.224, 10.204], ["Al", 2.247, 1.3, 10.243], ["Ni", 4.575, 0.592, 10.313], ["Ni", -0.121, 1.886, 10.399], ["Al", 1.384, 3.858, 10.608], ["Al", 6.089, 2.469, 10.619], ["Ni", 3.768, 3.167, 10.63], ["Ni", 2.867, 5.819, 10.893], ["Al", 5.239, 5.142, 10.943], ["Ni", 7.558, 4.407, 10.953], ["Al", 0.412, 6.413, 11.032], ["Al", 4.252, 7.865, 11.244], ["Ni", 6.628, 7.122, 11.285], ["Ni", 1.827, 8.404, 11.385], ["Al", -0.478, 9.161, 11.44], ["Al", 3.223, 10.467, 11.445], ["Ni", 5.673, 9.874, 11.456], ["Ni", 0.85, 11.232, 11.706], ["Al", -1.564, 11.897, 11.833], ["Ni", 4.598, 12.513, 11.913], ["Al", 2.214, 13.254, 12.118], ["Ni", -0.179, 13.953, 12.182], ["Al", 0.317, 0.236, 12.292], ["Ni", 6.531, 0.88, 12.425], ["Ni", 1.801, 2.241, 12.468], ["Al", 4.159, 1.576, 12.502], ["Al", -0.574, 2.837, 12.667], ["Al", 3.255, 4.218, 12.777], ["Ni", 5.638, 3.538, 12.788], ["Ni", 0.863, 4.829, 12.864], ["Al", 7.078, 5.541, 13.041], ["Ni", 4.68, 6.225, 13.072], ["Al", 2.302, 6.852, 13.136], ["Ni", -0.089, 7.553, 13.243], ["Al", 6.105, 8.267, 13.349], ["Ni", 3.679, 8.914, 13.392], ["Al", 1.322, 9.583, 13.543], ["Ni", -1.065, 10.276, 13.616], ["Al", 5.132, 10.9, 13.721], ["Ni", 2.749, 11.542, 13.78], ["Al", 0.366, 12.248, 13.966], ["Ni", -2.019, 12.901, 14.077], ["Al", 4.172, 13.537, 14.181], ["Ni", 1.789, 14.255, 14.307], ["Al", 2.267, 0.599, 14.38], ["Ni", -0.133, 1.223, 14.464], ["Al", 6.08, 1.931, 14.587], ["Ni", 3.716, 2.627, 14.673], ["Al", 1.329, 3.239, 14.696], ["Ni", 7.53, 3.935, 14.81]], "upper_crystal": {"fills_the_heights_above_A": 14.858, "vectors_A": [[-8.5913, 0.0, 0.0], [2.8638, -14.3188, 0.0], [3.8184, 1.3364, 0.1909]], "atoms_A": [["Ni", -1.061, 3.935, 14.81], ["Al", -3.447, 4.603, 14.906]]}}, "notes_on_the_results": {"doubts": ["Fewer than two of the independent searches ended on a form that r²SCAN puts within 0.03 J/m² of this one, so a lower one may well exist.", "Atoms in the middle between the two boundaries lie up to 0.2 Å from the crystal's sites, so the junction is strained where it meets the perfect crystals, and a longer cell may give other values.", "In r²SCAN, PBEsol and LAK: a crystal's potential in the slab strays from its bulk's by over 0.15 eV somewhere, so the slab may be too short."]}, "run_times": ["search for the boundary's low forms, on the learned potentials NEP89, PET-MAD-XS and PET-MAD, 5 runs: 7,906 to 7,980 s each on 32 vCPUs (AMD EPYC, Intel Xeon).", "anneals by molecular dynamics, and relaxations with a learned potential, and not DFT, 3 runs (306 to 314 atoms): 409 to 438 s each on one shared H100.", "r²SCAN relaxation of a form of the boundary, in our DFT code, 22 runs (306 to 314 atoms): 13 to 21 s each on one H100.", "r²SCAN relaxation of the guest in the perfect crystal, in our DFT code (144 atoms): 11 s on one H200.", "r²SCAN single point of the perfect supercell, in our DFT code, 2 runs (144 atoms): 7 to 46 s each on one H200.", "r²SCAN single point of the guest in the perfect crystal, in our DFT code (144 atoms): 65 s on one H200.", "PBEsol relaxation of the bulk, in our DFT code (2 atoms): 6 s on 16 vCPUs (AMD EPYC).", "PBEsol single point of the guest in the perfect crystal, in our DFT code (144 atoms): 34 s on one H200.", "PBEsol single point of the perfect supercell, in our DFT code (144 atoms): 32 s on one H200.", "RPBE relaxation of the bulk, in our DFT code (2 atoms): 6 s on 16 vCPUs (AMD EPYC).", "RPBE single point of the guest in the perfect crystal, in our DFT code (144 atoms): 36 s on one H200.", "RPBE single point of the perfect supercell, in our DFT code (144 atoms): 28 s on one H100.", "r²SCAN single point of the bicrystal with its guests, in our DFT code (310 atoms): 77 s on one H100.", "r²SCAN single points of the grains' perfect crystals, in our DFT code (2 atoms): 12 s on one H200.", "PBEsol single point of the bicrystal with its guests, in our DFT code (310 atoms): 31 s on one H100.", "PBEsol single points of the grains' perfect crystals, in our DFT code (2 atoms): 15 s on one H100.", "RPBE single point of the bicrystal with its guests, in our DFT code (310 atoms): 33 s on one H100.", "RPBE single points of the grains' perfect crystals, in our DFT code (2 atoms): 15 s on one H200.", "r²SCAN single point of the bicrystal, in our DFT code (310 atoms): 66 s on one H200.", "PBEsol single point of the bicrystal, in our DFT code (310 atoms): 28 s on one H200.", "RPBE single point of the bicrystal, in our DFT code (310 atoms): 32 s on one H200.", "r²SCAN transmission in our DFT code (470 atoms): 288 s on one H100.", "PBEsol transmission in our DFT code (470 atoms): 260 s on one H100.", "LAK transmission in our DFT code (470 atoms): 780 s on one H100.", "r²SCAN transmission in our DFT code (470 atoms): 300 s on one H200.", "PBEsol transmission in our DFT code (470 atoms): 233 s on one H200.", "LAK transmission in our DFT code (470 atoms): 361 s on one H200."]}